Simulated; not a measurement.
{"formula": "Zr2Ti3Sn4", "space_group": "P2_1/c", "property": "Mössbauer parameters", "of": {"nucleus": "119Sn"}, "method": {"name": "r²SCAN", "program": "dft", "known_error": "In our tests its isomer shifts missed 27 measured ones by 0.12 mm/s on average, and its splittings were typically a quarter off, and too large for tin(II)."}, "notes": ["The parameters are for atoms at rest. Velocities are for the γ ray of 23.87 keV. The splitting has the sign of eQVzz, for the excited level's tabulated quadrupole moment Q of −132 mb (Stone, IAEA, INDC(NDS)-0833, 2021). A site's number counts its element's sites in the structure's order.", "The isomer shift is against CaSnO₃ or SnO₂, from the density at the nucleus by a straight line that is fitted to the measured shifts of 27 sites. How well it ranks similar crystals hasn't been tested.", "Spin–orbit coupling is left out, which can move the gradients at and beside Sn. In our tests it moved some heavy elements' by next to nothing, and Bi's in Bi₂Se₃ by over half.", "Where the asymmetry is near 1, the signs and Vzz's axis say little."], "structure": {"cell": {"a": 7.389, "b": 7.385, "c": 7.268, "beta": 110.54}, "sites": [["Zr", "4e", 0.3154, 0.1701, 0.4505], ["Ti", "2a", 0, 0, 0], ["Ti", "4e", 0.2498, 0.6676, 0.2552], ["Sn", "4e", 0.0089, 0.1387, 0.6421], ["Sn", "4e", 0.4153, 0.5398, 0.655]], "relaxed_in": "r²SCAN", "starting_structure": "a guess, made by putting other elements into another crystal's structure, and relaxing or resizing it with learned potentials"}, "values": {"sites": {"Sn1": {"isomer_shift_mm_per_s": 1.73, "quadrupole_splitting_mm_per_s": -0.89, "Vzz_1e21_V_per_m2": 10.1, "asymmetry": 0.65, "Vzz_axis": "at 61° to its shortest bond (to Ti)"}, "Sn2": {"isomer_shift_mm_per_s": 1.74, "quadrupole_splitting_mm_per_s": -0.92, "Vzz_1e21_V_per_m2": 9.76, "asymmetry": 0.95, "Vzz_axis": "at 62° to its shortest bond (to Ti)"}}, "mean_isomer_shift_mm_per_s": 1.73}, "ground_state": {"method": "r²SCAN", "program": "dft", "energy_above_hull_meV_per_atom": 0, "magnetic_order": "none"}, "notes_on_the_results": {"notes": ["By Löwdin's projections, Sn1's valence shell holds 1.35 s and 3.17 p electrons, of which the p orbital along the axis of Vzz holds 0.96 electrons, and the two across it 1.10 each on average; Sn2's valence shell holds 1.36 s and 3.17 p electrons, of which the p orbital along the axis of Vzz holds 0.97 electrons, and the two across it 1.10 each on average. These counts move charge from anions to cations, so they compare only between sites with like neighbours, and to about 0.03 electron. In our tests an imbalance of under 0.2 electron followed the gradient poorly. In a few test crystals an s electron was worth about +3.6 mm/s of shift, and a p electron −0.4."]}, "run_times": {"this_property": ["r²SCAN single point with electric field gradients, 2 runs (18 atoms): 20 s (240 k-points) and 43 s (540 k-points) on 16 vCPUs (AMD EPYC).", "r²SCAN single point (18 atoms, 240 k-points): 32 s on 16 vCPUs (AMD EPYC).", "Together these used 25 vCPU-minutes."]}}